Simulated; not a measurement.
{"material": "Ru(0001) on C(110) (diamond structure)", "family": "metal films on covalent crystals", "design": {"metal": "Ru(0001)", "substrate": "diamond(110)"}, "interface": "Ru(0001) on C(110) (diamond structure)", "metal_structure": "hcp", "model": "A clean film on a clean face, at 0 K. It is strained to a common cell with at least six of its atoms to a layer, and never to a smaller one or a multiple of that, even where the two lattices match, so it usually meets the face at many different sites. The work of adhesion is the work to part them, or twice the metal's surface energy if that is less. The contact angle follows from it by the Young–Dupré equation.", "method": "r²SCAN+rVV10 with PAW at 450 eV, in the DFT code. The learned potential PET-MAD searched for the face's reconstruction and the film's placing, and DFT relaxed the lowest that it found, with the ceramic's lower half held and the film's outer layers rigid. There is no dipole correction. Each material's crystal and surface energy, and an insulator's band edges, were calculated once beforehand, and aren't among this design's timed runs.", "check_against_measurements": {"summary": "This method failed its check. The work of adhesion was compared with published wetting, mostly read at second hand. Nearly all is of liquid drops, whose works were divided by 0.78, the median ratio of the liquids' measured tensions to the calculated surface energies. On 27 pairs, changes were 0.65 J/m² off, where 0.45 was allowed and predicting none gives 0.61, and the values were 0.7 J/m² too high on average, perhaps because the measured faces were oxidised. Changes of metal on one crystal were 0.44 off, against 0.70, and changes of crystal 0.92, against 0.36. The angle was not scored, and the height and the barrier are unchecked. Only six of the listed crystals were compared, and no film of Sb, Bi or a compound.", "properties": {}}, "work_of_adhesion_J_per_m2": 5.15, "work_to_part_J_per_m2": 5.15, "work_to_part_before_sides_relax_J_per_m2": 6.32, "work_to_part_by_PET_MAD_J_per_m2": 4.34, "given_back_as_sides_relax_J_per_m2": {"film": 0.29, "ceramic": 0.88}, "contact_angle_degrees": 54, "metal_surface_energy_J_per_m2": 3.24, "ceramic_surface_energy_mean_of_both_faces_J_per_m2": 5.98, "first_layer_above_highest_ceramic_atom_angstrom": 1.89, "first_layer_to_nearest_ceramic_atom": {"Ru–C": {"least_angstrom": 2.06, "mean_angstrom": 2.13, "film_atoms": 11, "film_atoms_near_the_least": 11, "near_means_within_angstrom": 0.35}}, "in_the_top_angstrom_of_a_cell_of_the_bare_face": "4 C", "area_angstrom2": 71.6, "film_principal_strains": [0.0503, -0.015], "angle_as_laid_between_film_shortest_in_plane_bond_and_face_shortest_repeat_degrees": 19.5, "k_mesh": [4, 3, 1], "electron_barrier_with_HSE06_edges_eV": 4.13, "ceramic_HSE06_gap_on_its_mesh_eV": 5.34, "barrier_range_over_the_middle_atoms_eV": 0.23, "barrier_definition": "The bulk's HSE06 conduction edge, lined up on the electrostatic potential at the slab's middle atoms, less the slab's r²SCAN+rVV10 Fermi level. The range is the span of those atoms' line-ups. That span is between single sites of a thin, relaxed slab, and isn't the mean's error. In 173 test designs the innermost atoms alone moved the mean by at most about 0.25 eV.", "bulk_HSE06_and_r2SCAN_edges_seconds_on_16_CPUs": 7, "structure_relaxed_by_PET_MAD": {"cell_angstrom": [[0.0, 7.116, 0.0], [-10.064, 0.0, 0.0], [0.0, 0.0, 26.623]], "elements": ["C", "C", "C", "C", "C", "C", "C", "C", "C", "C", "C", "C", "C", "C", "C", "C", "C", "C", "C", "C", "C", "C", "C", "C", "C", "C", "C", "C", "C", "C", "C", "C", "C", "C", "C", "C", "C", "C", "C", "C", "C", "C", "C", "C", "C", "C", "C", "C", "C", "C", "C", "C", "C", "C", "C", "C", "C", "C", "C", "C", "C", "C", "C", "C", "C", "C", "C", "C", "C", "C", "C", "C", "C", "C", "C", "C", "C", "C", "C", "C", "C", "C", "C", "C", "C", "C", "C", "C", "C", "C", "C", "C", "C", "C", "C", "C", "C", "C", "C", "C", "C", "C", "C", "C", "C", "C", "C", "C", "C", "C", "C", "C", "Ru", "Ru", "Ru", "Ru", "Ru", "Ru", "Ru", "Ru", "Ru", "Ru", "Ru", "Ru", "Ru", "Ru", "Ru", "Ru", "Ru", "Ru", "Ru", "Ru", "Ru", "Ru", "Ru", "Ru", "Ru", "Ru", "Ru", "Ru", "Ru", "Ru", "Ru", "Ru", "Ru", "Ru", "Ru", "Ru", "Ru", "Ru", "Ru", "Ru", "Ru", "Ru", "Ru", "Ru"], "positions_angstrom": [[-1.258, 2.775, 5.503], [-1.258, 6.333, 5.503], [-6.29, 2.775, 5.503], [-6.29, 6.333, 5.503], [-3.774, 2.775, 5.503], [-3.774, 6.333, 5.503], [-8.805, 2.775, 5.503], [-8.805, 6.333, 5.503], [-2.516, 7.011, 5.5], [-2.516, 3.453, 5.5], [-7.547, 7.011, 5.5], [-7.547, 3.453, 5.5], [-5.032, 7.011, 5.5], [-5.032, 3.453, 5.5], [-10.063, 7.011, 5.5], [-10.063, 3.453, 5.5], [-5.032, 0.923, 6.558], [-5.032, 4.481, 6.558], [-10.063, 0.923, 6.558], [-10.063, 4.481, 6.558], [-2.516, 0.923, 6.558], [-2.516, 4.481, 6.558], [-7.548, 0.923, 6.558], [-7.548, 4.481, 6.558], [-1.258, 1.745, 6.558], [-1.258, 5.303, 6.558], [-6.29, 1.745, 6.558], [-6.29, 5.303, 6.558], [-3.774, 1.745, 6.558], [-3.774, 5.303, 6.558], [-8.805, 1.745, 6.558], [-8.805, 5.303, 6.558], [-1.258, 2.672, 7.852], [-1.258, 6.23, 7.852], [-6.29, 2.672, 7.852], [-6.29, 6.23, 7.852], [-3.774, 2.672, 7.852], [-3.774, 6.23, 7.852], [-8.806, 2.672, 7.852], [-8.806, 6.23, 7.852], [-2.516, 7.113, 7.852], [-2.516, 3.555, 7.852], [-7.548, 7.113, 7.852], [-7.548, 3.555, 7.852], [-5.032, 7.113, 7.852], [-5.032, 3.555, 7.852], [-10.064, 7.113, 7.852], [-10.064, 3.555, 7.852], [-5.032, 0.89, 9.108], [-5.032, 4.448, 9.108], [0.0, 0.89, 9.108], [0.0, 4.448, 9.108], [-2.516, 0.89, 9.108], [-2.516, 4.448, 9.108], [-7.548, 0.89, 9.108], [-7.548, 4.448, 9.108], [-3.774, 1.779, 9.108], [-3.774, 5.337, 9.108], [-8.806, 1.779, 9.108], [-8.806, 5.337, 9.108], [-1.258, 1.779, 9.108], [-1.258, 5.337, 9.108], [-6.29, 1.779, 9.108], [-6.29, 5.337, 9.108], [-1.257, 2.676, 10.371], [-1.257, 6.231, 10.374], [-6.291, 2.671, 10.362], [-6.291, 6.22, 10.365], [-3.774, 2.677, 10.366], [-3.778, 6.228, 10.367], [-8.804, 2.668, 10.366], [-8.803, 6.221, 10.377], [-2.52, 7.119, 10.37], [-2.514, 3.564, 10.368], [-7.547, 7.106, 10.366], [-7.548, 3.555, 10.37], [-5.03, 7.114, 10.364], [-5.033, 3.552, 10.365], [-10.066, 7.112, 10.376], [-10.061, 3.562, 10.374], [-5.033, 0.918, 11.615], [-5.045, 4.445, 11.626], [-10.065, 0.915, 11.636], [-10.058, 4.461, 11.657], [-2.528, 0.928, 11.633], [-2.514, 4.469, 11.631], [-7.533, 0.889, 11.618], [-7.543, 4.438, 11.661], [-3.786, 1.792, 11.639], [-3.782, 5.306, 11.638], [-8.807, 1.755, 11.615], [-8.789, 5.322, 11.662], [-1.268, 1.783, 11.642], [-1.25, 5.332, 11.653], [-6.289, 1.761, 11.604], [-6.281, 5.307, 11.622], [-1.288, 2.718, 12.855], [-1.256, 6.315, 12.825], [-6.317, 2.619, 12.87], [-6.23, 6.216, 12.848], [-3.792, 2.755, 12.836], [-3.77, 6.284, 12.784], [-8.837, 2.648, 12.848], [-8.767, 6.287, 12.858], [-2.534, 7.088, 12.806], [-2.531, 3.565, 12.857], [-7.476, 7.076, 12.86], [-7.566, 3.441, 12.843], [-5.02, 7.102, 12.819], [-5.079, 3.535, 12.889], [-10.028, 7.109, 12.864], [-10.075, 3.507, 12.856], [-6.426, 8.13, 14.461], [-5.38, 5.105, 14.537], [-4.371, 9.761, 14.828], [-9.11, 8.625, 14.631], [-8.237, 5.988, 14.852], [-7.374, 10.58, 14.908], [-11.796, 9.199, 14.837], [-10.914, 6.581, 14.832], [-10.003, 11.135, 14.879], [-13.669, 7.206, 14.649], [-12.679, 4.571, 14.739], [-7.557, 8.884, 16.822], [-6.591, 6.345, 16.856], [-5.722, 10.876, 16.862], [-10.268, 9.525, 16.852], [-9.372, 6.976, 16.91], [-8.488, 4.428, 16.909], [-13.033, 10.223, 16.87], [-12.137, 7.591, 16.869], [-11.227, 5.039, 16.885], [-4.813, 8.239, 16.828], [-14.012, 5.693, 16.794], [-6.339, 7.859, 18.995], [-5.424, 5.272, 18.995], [-4.509, 9.8, 18.995], [-9.083, 8.506, 18.995], [-8.168, 5.919, 18.995], [-7.253, 10.447, 18.995], [-11.828, 9.153, 18.995], [-10.913, 6.566, 18.995], [-9.998, 11.094, 18.995], [-13.658, 7.212, 18.995], [-12.743, 4.625, 18.995], [-7.558, 8.938, 21.122], [-6.644, 6.35, 21.122], [-5.729, 10.878, 21.122], [-10.303, 9.584, 21.122], [-9.388, 6.997, 21.122], [-8.473, 4.409, 21.122], [-13.048, 10.231, 21.122], [-12.133, 7.644, 21.122], [-11.218, 5.056, 21.122], [-4.814, 8.291, 21.122], [-13.963, 5.703, 21.122]]}, "structure_relaxed_by_DFT": {"cell_angstrom": [[0.0, 7.116, 0.0], [-10.064, 0.0, 0.0], [0.0, 0.0, 26.623]], "elements": ["C", "C", "C", "C", "C", "C", "C", "C", "C", "C", "C", "C", "C", "C", "C", "C", "C", "C", "C", "C", "C", "C", "C", "C", "C", "C", "C", "C", "C", "C", "C", "C", "C", "C", "C", "C", "C", "C", "C", "C", "C", "C", "C", "C", "C", "C", "C", "C", "C", "C", "C", "C", "C", "C", "C", "C", "C", "C", "C", "C", "C", "C", "C", "C", "C", "C", "C", "C", "C", "C", "C", "C", "C", "C", "C", "C", "C", "C", "C", "C", "C", "C", "C", "C", "C", "C", "C", "C", "C", "C", "C", "C", "C", "C", "C", "C", "C", "C", "C", "C", "C", "C", "C", "C", "C", "C", "C", "C", "C", "C", "C", "C", "Ru", "Ru", "Ru", "Ru", "Ru", "Ru", "Ru", "Ru", "Ru", "Ru", "Ru", "Ru", "Ru", "Ru", "Ru", "Ru", "Ru", "Ru", "Ru", "Ru", "Ru", "Ru", "Ru", "Ru", "Ru", "Ru", "Ru", "Ru", "Ru", "Ru", "Ru", "Ru", "Ru", "Ru", "Ru", "Ru", "Ru", "Ru", "Ru", "Ru", "Ru", "Ru", "Ru", "Ru"], "positions_angstrom": [[-1.258, 2.775, 5.503], [-1.258, 6.333, 5.503], [-6.29, 2.775, 5.503], [-6.29, 6.333, 5.503], [-3.774, 2.775, 5.503], [-3.774, 6.333, 5.503], [-8.805, 2.775, 5.503], [-8.805, 6.333, 5.503], [-2.516, 7.011, 5.5], [-2.516, 3.453, 5.5], [-7.547, 7.011, 5.5], [-7.547, 3.453, 5.5], [-5.032, 7.011, 5.5], [-5.032, 3.453, 5.5], [-10.063, 7.011, 5.5], [-10.063, 3.453, 5.5], [-5.032, 0.923, 6.558], [-5.032, 4.481, 6.558], [-10.063, 0.923, 6.558], [-10.063, 4.481, 6.558], [-2.516, 0.923, 6.558], [-2.516, 4.481, 6.558], [-7.548, 0.923, 6.558], [-7.548, 4.481, 6.558], [-1.258, 1.745, 6.558], [-1.258, 5.303, 6.558], [-6.29, 1.745, 6.558], [-6.29, 5.303, 6.558], [-3.774, 1.745, 6.558], [-3.774, 5.303, 6.558], [-8.805, 1.745, 6.558], [-8.805, 5.303, 6.558], [-1.258, 2.672, 7.852], [-1.258, 6.23, 7.852], [-6.29, 2.672, 7.852], [-6.29, 6.23, 7.852], [-3.774, 2.672, 7.852], [-3.774, 6.23, 7.852], [-8.806, 2.672, 7.852], [-8.806, 6.23, 7.852], [-2.516, 7.113, 7.852], [-2.516, 3.555, 7.852], [-7.548, 7.113, 7.852], [-7.548, 3.555, 7.852], [-5.032, 7.113, 7.852], [-5.032, 3.555, 7.852], [-10.064, 7.113, 7.852], [-10.064, 3.555, 7.852], [-5.032, 0.89, 9.108], [-5.032, 4.448, 9.108], [0.0, 0.89, 9.108], [0.0, 4.448, 9.108], [-2.516, 0.89, 9.108], [-2.516, 4.448, 9.108], [-7.548, 0.89, 9.108], [-7.548, 4.448, 9.108], [-3.774, 1.779, 9.108], [-3.774, 5.337, 9.108], [-8.806, 1.779, 9.108], [-8.806, 5.337, 9.108], [-1.258, 1.779, 9.108], [-1.258, 5.337, 9.108], [-6.29, 1.779, 9.108], [-6.29, 5.337, 9.108], [-1.257, 2.676, 10.372], [-1.257, 6.232, 10.371], [-6.291, 2.669, 10.364], [-6.292, 6.222, 10.365], [-3.775, 2.676, 10.365], [-3.777, 6.229, 10.367], [-8.804, 2.668, 10.37], [-8.804, 6.223, 10.374], [-2.519, 7.119, 10.369], [-2.514, 3.562, 10.367], [-7.548, 7.107, 10.368], [-7.548, 3.553, 10.37], [-5.031, 7.112, 10.366], [-5.032, 3.552, 10.364], [-10.065, 7.114, 10.375], [-10.061, 3.56, 10.375], [-5.031, 0.911, 11.623], [-5.043, 4.45, 11.622], [-10.067, 0.916, 11.636], [-10.06, 4.462, 11.653], [-2.526, 0.928, 11.632], [-2.515, 4.471, 11.624], [-7.535, 0.891, 11.624], [-7.544, 4.439, 11.653], [-3.787, 1.787, 11.636], [-3.779, 5.308, 11.629], [-8.805, 1.756, 11.625], [-8.792, 5.32, 11.652], [-1.268, 1.782, 11.642], [-1.251, 5.328, 11.643], [-6.289, 1.757, 11.612], [-6.284, 5.307, 11.619], [-1.292, 2.721, 12.847], [-1.252, 6.312, 12.799], [-6.311, 2.636, 12.848], [-6.238, 6.216, 12.828], [-3.795, 2.754, 12.808], [-3.763, 6.276, 12.792], [-8.839, 2.664, 12.85], [-8.772, 6.279, 12.828], [-2.525, 7.088, 12.784], [-2.538, 3.565, 12.843], [-7.481, 7.072, 12.852], [-7.562, 3.46, 12.83], [-5.022, 7.087, 12.816], [-5.077, 3.536, 12.86], [-10.028, 7.095, 12.838], [-10.08, 3.516, 12.843], [-6.41, 8.12, 14.541], [-5.378, 5.172, 14.568], [-4.373, 9.788, 14.793], [-9.12, 8.62, 14.684], [-8.272, 5.986, 14.815], [-7.374, 10.606, 14.885], [-11.805, 9.212, 14.838], [-10.937, 6.612, 14.811], [-10.003, 11.153, 14.879], [-13.626, 7.24, 14.679], [-12.698, 4.625, 14.743], [-7.563, 8.918, 16.819], [-6.615, 6.374, 16.828], [-5.724, 10.909, 16.854], [-10.29, 9.565, 16.851], [-9.376, 7.006, 16.889], [-8.481, 4.444, 16.903], [-13.056, 10.247, 16.86], [-12.152, 7.633, 16.86], [-11.242, 5.065, 16.873], [-4.821, 8.279, 16.815], [-14.008, 5.716, 16.82], [-6.349, 7.886, 18.936], [-5.434, 5.298, 18.936], [-4.52, 9.827, 18.936], [-9.094, 8.533, 18.936], [-8.179, 5.945, 18.936], [-7.264, 10.474, 18.936], [-11.839, 9.18, 18.936], [-10.924, 6.592, 18.936], [-10.009, 11.121, 18.936], [-13.668, 7.239, 18.936], [-12.753, 4.652, 18.936], [-7.569, 8.964, 21.064], [-6.654, 6.377, 21.064], [-5.739, 10.905, 21.064], [-10.314, 9.611, 21.064], [-9.399, 7.024, 21.064], [-8.484, 4.436, 21.064], [-13.058, 10.258, 21.064], [-12.144, 7.67, 21.064], [-11.229, 5.083, 21.064], [-4.824, 8.317, 21.064], [-13.973, 5.73, 21.064]]}, "run_times": ["search of a film's placings with PET-MAD (156 atoms): 214 s on 16 vCPUs (AMD EPYC).", "r²SCAN+rVV10 relaxation of a slab, 5 runs (44 to 156 atoms): 31 to 470 s each on 16 vCPUs (AMD EPYC).", "r²SCAN+rVV10 levels of a slab (156 atoms): 77 s on 16 vCPUs (AMD EPYC)."]}